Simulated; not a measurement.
{"step": "cyclo[C(CH2CH3)(O)CCHCHCHCH]* + O* → cyclo[C(CH2CH3)(O)CCCHCHCH]* + OH*", "face": "Mo(321)", "about": "Part of a network of reactions for the thermal atomic layer deposition of Mo on itself. The slab was cut from the crystal at rev-vdW-DF2's lattice (a = 3.149 Å), and is 8.2 Å thick, with its lowest 45% of atoms held. It has narrow (110) terraces, between close-packed steps. In rev-vdW-DF2's tests of this slab with Cl, CO and an adatom, a finer k-mesh than the energies' moved an energy of adsorption by up to 0.02 eV (0.9%), a wider cell (where the site was the same) by 0.010 eV (0.5%), and more held layers by 0.007 eV (0.4%), where the percentages are of those energies' mean size.", "method": "Plane-wave PAW DFT in our DFT code. rev-vdW-DF2 made the structures and vibrations, from starts that learned potentials proposed, and r²SCAN+rVV10, optB88-vdW and RPBE are single points on those structures. optB88-vdW is close kin to rev-vdW-DF2, so their agreement shows little, and RPBE has no dispersion, so it binds large fragments too weakly. A star marks what is adsorbed. Each fragment is alone in its cell on a clean face, where a film that grows is crowded and rough. Energies are electronic, with no zero-point energy unless they say so. The slab is Mo99, with its lowest 45 atoms held, in a cell of 1.67 nm² by 27.5 Å, with a dipole correction. Its k-mesh is 2×2 shifted for structures and 2×2 shifted for energies, which are extrapolated from a Gaussian smearing of 0.2 eV. Each energy had a search for lower electronic states. rev-vdW-DF2's also tested for a magnet, and the other methods have spin only where it found one. Wavenumbers are with the slab held still, so by the reduced mass the stretch of a bond to one of its atoms is too low, by up to about half where that atom is much the lighter. Reactants and products are each at their lowest found, and apart, from runs that aren't among those timed here. Atoms count as bonded within 1.22 times the sum of their covalent radii plus 0.1 Å, and hollows of different stacking aren't told apart.", "search": "The learned potential PET-MAD began 18 scans and 40 guesses with the bonds half made, and refined the lowest, which it also tried at 24 other places. Another learned potential climbed from 32 copies of the lowest tops. DFT tried 3 of the lowest paths, and a lower one may exist. Moves between sites and conformers are taken to be faster than the step. One calculator jumped between all these structures, which is the likely cause of any warning on its trajectory's energy.", "known_errors": ["Against 15 barriers of small molecules on Ru, Rh, Ir and NiAl, derived from measurements (three are those of functionals that match molecular beams, one of them RPBE), the mean absolute error was 0.41 eV (46% of the mean size) in rev-vdW-DF2, 0.50 (55%) in r²SCAN+rVV10, 0.35 (39%) in optB88-vdW and 0.16 (18%) in RPBE. On average rev-vdW-DF2 put the 7 from the gas 0.56 eV (77%) too low, the 5 splittings on the surface 0.29 eV (31%) too low and the 3 recombinations 0.28 eV (22%) too high. In rev-vdW-DF2, 29 differences between them of over 0.2 eV (0.87 on average) were 58% off, and 86% had the right sign. So rev-vdW-DF2 missed our pass mark (0.2 eV and 25%, with differences under 50% off and 85% right in sign). RPBE met it. Trends between faces are barely tested. No measured case had a halogen, a precursor or a large ligand, or was on Mo or a silicide.", "A random 162 steps were searched again on PET-MAD alone, about three times as hard and from another seed. In rev-vdW-DF2 its top was over 0.1 eV lower (about 14% of a typical barrier) in 24, and that much higher in 11. Only 10 of the lower ones were converged saddles that lead to the products, and those were at most 0.5 eV lower.", "As a test of the program alone, VASP made r²SCAN+rVV10 single points on the same structures for 1099 steps of smaller fragments without spin. Its barriers differed from our DFT code's by a mean 0.004 eV (0.6% of their mean size), and by at most 0.03."], "outcome": "The top is a saddle that was converged on DFT's forces, with a negative curvature along its mode. DFT relaxations from its two sides gave the structures before and after it. Those could stop at 0.05 eV/Å, so either may be a shelf and no true minimum.", "top_above_the_reactants_eV": {"rev-vdW-DF2": 1.28, "r²SCAN+rVV10": 1.36, "optB88-vdW": 1.37, "RPBE": 1.3, "range": "0.09 eV, 7% of their mean size (0.09 eV without RPBE)"}, "reaction_energy_eV": {"rev-vdW-DF2": 0.05, "r²SCAN+rVV10": 0.04, "optB88-vdW": 0.09, "RPBE": -0.11, "range": "0.20 eV, of values near zero (0.05 eV without RPBE)", "signs": "differ, but only by RPBE's"}, "rates": {"about": "By transition-state theory, at kT/h over the highest in free energy of the top and the two sides, with no tunnelling, diffusion or count of equivalent paths. Where two fragments meet, a constant is per site, and is to be multiplied by both coverages. The adsorbate's atoms vibrate harmonically on a rigid slab, with imaginary modes and those under 50 cm⁻¹ raised to that, which understates the entropy of what is loosely bound.", "°C": [200, 300, 400], "forward": {"rev-vdW-DF2_zero_point_change_to_the_top_eV": -0.19, "rev-vdW-DF2_prefactor_over_the_top_at_300_°C_per_s": "2.2e+13", "log10_rate_constant_per_s": {"rev-vdW-DF2": [1.6, 3.7, 5.3], "r²SCAN+rVV10": [0.8, 3.1, 4.7], "optB88-vdW": [0.6, 3.0, 4.6], "RPBE": [1.4, 3.6, 5.1], "range": [1.0, 0.7, 0.7], "range_without_RPBE": [1.0, 0.7, 0.7]}}, "backward": {"rev-vdW-DF2_zero_point_change_to_the_top_eV": -0.14, "rev-vdW-DF2_prefactor_over_the_top_at_300_°C_per_s": "4.7e+12", "log10_rate_constant_per_s": {"rev-vdW-DF2": [1.1, 3.1, 4.6], "r²SCAN+rVV10": [0.2, 2.4, 3.9], "optB88-vdW": [0.5, 2.6, 4.2], "RPBE": [-0.9, 1.5, 3.2], "range": [2.0, 1.6, 1.4], "range_without_RPBE": [0.9, 0.7, 0.7]}}}, "in_rev-vdW-DF2": {"apart": {"cyclo[C(CH2CH3)(O)CCHCHCHCH]*": "O to 3 Mo; C to 3 Mo; C to 2 Mo (×2); C to 1 Mo (×2)", "O*": "O to 3 Mo", "cyclo[C(CH2CH3)(O)CCCHCHCH]*": "C to 1 Mo (×2); O to 2 Mo; C to 4 Mo; C to 3 Mo; C to 2 Mo", "OH*": "O to 2 Mo"}, "along_the_path": {"before": {"eV_against_the_top_on_the_structures_mesh": -0.71, "parting_C11–H12_Å": 1.17, "forming_H12–O19_Å": 2.16, "bonded": "C to 1 Mo (×2); O to 2 Mo; C to 4 Mo; C to 3 Mo; H to 1 Mo; C to 2 Mo; O to 3 Mo"}, "top": {"eV_against_the_top_on_the_structures_mesh": 0.0, "parting_C11–H12_Å": 1.5, "forming_H12–O19_Å": 1.29, "bonded": "C to 1 Mo (×2); O to 2 Mo; C to 4 Mo; C to 3 Mo; H to 1 Mo; C to 2 Mo; O to 3 Mo"}, "after": {"eV_against_the_top_on_the_structures_mesh": -1.22, "parting_C11–H12_Å": 3.93, "forming_H12–O19_Å": 0.97, "bonded": "C to 1 Mo (×2); O to 2 Mo (×2); C to 4 Mo; C to 3 Mo; C to 2 Mo"}}, "at_the_top": {"bonds_to_the_slab_Å": {"C8–Mo(s)": [2.41], "O9–Mo(s)": [2.07, 2.13], "C10–Mo(s)": [2.23, 2.3, 2.45, 2.54], "C11–Mo(s)": [2.31, 2.31, 2.39], "H12–Mo(s)": [2.07], "C15–Mo(s)": [2.29], "C17–Mo(s)": [2.27, 2.54], "O19–Mo(s)": [2.12, 2.12, 2.24]}, "own_bonds_Å": {"C1–C5": 1.52, "C5–C8": 1.53, "C8–O9": 1.47, "C8–C10": 1.57, "C10–C11": 1.51, "C11–C13": 1.45, "C13–C15": 1.4, "C8–C17": 1.57, "C15–C17": 1.46}, "bader_charge_e": -3.0, "bader_charges_e": {"C1": 0.02, "C5": 0.06, "C8": 0.41, "O9": -1.07, "C10": -0.61, "C11": -0.61, "C13": -0.07, "C15": -0.2, "C17": -0.29, "O19": -1.13}, "work_function_eV": {"clean": 4.46, "with_it": 4.13}, "d_band_centre_of_the_bonded_atoms_when_clean_eV": -0.18, "largest_move_of_a_slab_atom_Å": 0.22, "wavenumbers_cm-1": "1514i 76 100 120 152 173 196 217 250 287 293 344 350 376 415 449 452 476 501 559 568 597 672 715 747 801 826 844 861 904 933 945 952 1020 1051 1063 1087 1101 1186 1233 1244 1263 1298 1350 1355 1413 1418 1430 1438 2894 2934 2972 2986 3010 3017 3046 3068", "structure_Å": "C1 0.00 0.00 2.83; H2 -0.43 0.59 2.00; H3 -0.10 0.60 3.75; H4 1.07 -0.14 2.62; C5 -0.72 -1.34 2.98; H6 -0.30 -1.90 3.83; H7 -1.79 -1.19 3.18; C8 -0.60 -2.25 1.75; O9 0.82 -2.50 1.47; C10 -1.36 -1.74 0.47; C11 -2.85 -1.79 0.66; H12 -3.75 -0.66 1.06; C13 -3.40 -2.83 1.52; H14 -4.47 -2.83 1.72; C15 -2.60 -3.79 2.14; H16 -3.05 -4.46 2.88; C17 -1.15 -3.70 2.02; H18 -0.58 -4.22 2.79; O19 -4.83 0.06 1.08; Mo(s) -0.01 -3.86 0.05; Mo(s) 2.29 -2.24 0.05; Mo(s) -2.54 -2.91 -1.33; Mo(s) -0.16 -1.52 -1.49; Mo(s) -2.08 0.07 -0.62; Mo(s) -4.62 -1.25 -0.73; Mo(s) -2.38 -5.01 0.21; Mo(s) -6.64 0.36 0.02; Mo(s) -4.07 1.72 0.01"}}, "notes": ["Whatever has over nine atoms other than H is in a wider cell than the rest. Each energy is taken against its own cell's clean slab."], "run_times": ["a search for a fragment's poses with the learned potential PET-MAD (117 atoms): 1,212 s on 16 vCPUs (AMD EPYC).", "a search for a step's saddles with the learned potential PET-MAD (118 atoms): 1,804 s on 16 vCPUs (AMD EPYC).", "rev-vdW-DF2 search for a saddle and its ends in our DFT code, with the learned potential PET-MAD choosing the steps (118 atoms): 3,387 s on 16 vCPUs (AMD EPYC).", "rev-vdW-DF2 relaxation of a slab in our DFT code (99 atoms): 82 s on 16 vCPUs (AMD EPYC).", "rev-vdW-DF2 single point on a slab in our DFT code, with a search for lower electronic states, 3 runs (99 to 118 atoms): 55 to 1,323 s each on 16 vCPUs (AMD EPYC, Intel Xeon).", "r²SCAN+rVV10 single point on a slab in our DFT code, with a search for lower electronic states, 2 runs (99 to 118 atoms): 239 to 591 s each on 16 vCPUs (AMD EPYC, Intel Xeon).", "optB88-vdW single point on a slab in our DFT code, with a search for lower electronic states, 2 runs (99 to 118 atoms): 88 to 105 s each on 16 vCPUs (AMD EPYC).", "RPBE single point on a slab in our DFT code, with a search for lower electronic states, 2 runs (99 to 118 atoms): 40 to 82 s each on 16 vCPUs (AMD EPYC, Intel Xeon).", "searches for saddles and their ends with a learned potential, and not DFT (118 atoms): 24 s on one shared H100.", "rev-vdW-DF2 force constants of an adsorbate by finite differences in our DFT code, 4 runs (118 atoms): 1,325 to 4,022 s each on 16 vCPUs (AMD EPYC, Intel Xeon)."]}